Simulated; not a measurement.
{"formula": "Ba3SiS5", "space_group": "Pnma", "property": "barrier to an ion's migration", "of": {"ion": "Ba", "charge": 2, "mechanism": "vacancy", "path": "the easiest that leads in all three directions"}, "method": {"name": "r²SCAN+rVV10 in a supercell, on paths from nudged elastic bands in the learned potential PET-MAD", "program": "The DFT code, with UPET 0.3.1 and ASE 3.30 for the paths", "known_error": "For doubly charged ions in crystals without moments we have compared only four barriers with measurements, which plain r²SCAN missed by 0.1 to 0.3 eV, three of them too low."}, "notes": ["The barrier is the least energy, above the lowest form of one isolated vacancy, at which the hops that were found join into one network in three directions. The energy to make the vacancy, its binding to other defects, and zero-point motion are left out.", "The supercell has 72 atoms and repeats every 12.8 Å, with the crystal's lattice held. The vacancy is made by removing Ba²⁺, against a uniform background charge, so no polaron goes with it.", "The potential's own figures and the size corrections come from structures that the learned potential PET-MAD relaxed and DFT didn't. The potential was trained on r²SCAN, and has no notion of charge.", "Each energy has its own size correction, for the strain between the defect and its periodic copies, which the potential finds in a cell of 288 atoms. By a sum over point charges, the charge's interaction with its copies makes the barrier too high by about 0.5 eV divided by the static permittivity, which wasn't calculated.", "An element's sites are numbered in the order in which the structure lists them.", "The search follows a limited number of forms and hops, and can miss a lower path.", "Fixed settings of the search for hops, unless a run says otherwise: BFGS relaxes the defect's forms to 0.015 eV/Å or for 150 steps, whichever comes first. Each hop is first relaxed halfway along, in up to 5 of the roomiest ways past the atoms in between. Only hops that may bear on a barrier, and a few more, get a band, by one of those ways. Another way gets one only if its middle lies below that band's top, so a lower way can be missed. A band starts with 5 to 9 images between its ends, and has springs of 1 eV/Å² and the improved tangent. FIRE moves it to 0.3 eV/Å or for 25 steps, and then, with its top image climbing and looser limits for the others, to 0.04 eV/Å or for 80 steps. A band that passes a resting place is split there. A top image that hasn't settled is then moved on its own, by BFGS. A hop is given up if its ends relax to other places, if over 0.12 eV/Å is left on its top image, or if an atom jumps over 2.2 Å between images. In a larger cell BFGS relaxes each form and saddle to 0.01 eV/Å or for 110 steps, with a saddle kept from moving along its unstable mode, or along its band if none is found. It counts as lost there if its fastest atom's distance to one of its 4 nearest neighbours changes by over 0.3 Å. Any band still running 120 minutes into the search is stopped, and so is any relaxation at 180 minutes.", "Fixed settings of the denser bands in PET-MAD: up to 12 hops that still have no saddle, and may decide the easiest path or the barrier that was asked for, get such bands from two starts, and keep the lower. Those have 7 to 35 images between their ends, whatever number the run has set, and springs of 5 eV/Å². FIRE moves them whole for up to 250 steps, and only then do their top images climb, by BFGS. They are given up 220 minutes into the search, and in this potential the search's other two limits on time are 180 minutes longer than usual.", "Fixed settings of DFT's correction of a hop: it takes up to 10 quasi-Newton steps, which start from the potential's force constants and move no atom over 0.2 Å. They end once the next is predicted to change the energy by under 0.02 eV, or 0.06 after the last that is allowed, and that change is added. A saddle whose first forces reach 0.15 eV/Å (rms) is also tested by a step off it, if any step is left.", "The remaining notes are on the crystal's structure and ground state.", "The gap in r²SCAN+rVV10 is typically 20 to 30% too narrow, by our tests."], "structure": {"cell": {"a": 11.941, "b": 9.478, "c": 8.545}, "sites": [["Ba", "4c", 0.0225, 0.25, 0.1128], ["Ba", "8d", 0.1815, 0.0193, 0.5763], ["Si", "4c", 0.4024, 0.25, 0.8062], ["S", "4c", 0.2266, 0.25, 0.8497], ["S", "4c", 0.2664, 0.25, 0.3178], ["S", "4c", 0.4946, 0.25, 0.0161], ["S", "8d", 0.0554, 0.5644, 0.1851]], "relaxed_in": "r²SCAN+rVV10", "starting_structure": "a measured one from the Crystallography Open Database"}, "values": {"barrier_in_all_three_directions_eV": 1.41, "hops_calculated_in_DFT": [{"between": "Ba2 and Ba2", "length_Å": 4.59, "saddle_above_the_lowest_form_eV": 1.22}, {"between": "Ba1 and Ba2", "length_Å": 4.42, "saddle_above_the_lowest_form_eV": 1.4}, {"between": "Ba1 and Ba2", "length_Å": 4.37, "saddle_above_the_lowest_form_eV": 1.41}], "energy_above_the_lowest_form_eV": {"Ba1": 0.0, "Ba2": 0.04}, "neighbours_of_the_moving_ion": {"at_the_limiting_saddle": "3 S at 2.88 to 2.96 Å, 3 more S at 3.49 to 4.05 Å and 3 Si at 4.11 to 4.70 Å", "nearest_other_atom_there": "S at 4.11 Å", "nearest_S_there_had_they_not_moved": "2.39 to 2.56 Å", "nearest_S_when_it_is_on_its_lattice_site": "9 at 3.22 to 3.75 Å"}, "size_correction_in_the_barrier_eV": -0.04, "by_the_learned_potential_alone": {"barrier_in_all_three_directions_eV": 1.36, "energies_along_the_limiting_hop_without_size_correction_eV": [0.0, 0.19, 0.57, 1.03, 1.4, 1.19, 0.74, 0.28, 0.06], "limiting_hop_bows_by_Å": 0.1}}, "ground_state": {"method": "r²SCAN+rVV10", "program": "dft", "energy_above_hull_meV_per_atom": 0, "magnetic_order": "none"}, "notes_on_the_results": {"notes": ["As the potential relaxes it, without DFT, the vacancy is lowest at Ba1. It is 0.02 eV higher at Ba2.", "For the lowest vacancy, the other form and the other saddles, DFT's energy is that of a structure which the potential relaxed and DFT didn't, since DFT's forces on it were already small.", "On the potential's vacancy and saddle, r²SCAN+rVV10 found forces of 0.05 eV/Å (rms). Relaxing the saddle in r²SCAN+rVV10 moved atoms by up to 0.07 Å. That took 1 step for the saddle.", "Of 12 candidate hops, the potential has a finished band for 9. The search dropped 1 of the 12 beforehand, for lying over about 5 eV halfway or for sliding to another resting place. With no correction for the cell's size, it has the limiting hop's top at 1.40 eV. The lowest hops that this calculation left to the potential are one from Ba2 to Ba2, of 4.37 Å along b, with its top at 1.46 eV; one from Ba1 to Ba2, of 4.90 Å, at 1.85 eV; one from Ba2 to Ba2, of 4.54 Å, at 2.30 eV. Those with no finished band include one from Ba1 to Ba1, of 5.14 Å, whose roughly relaxed middle lies at 3.26 eV.", "The easiest path, which crosses the crystal along c, takes 1.22 eV, by a calculation that rests partly on structures which only the potential relaxed.", "In the supercell the potential has 1.36 eV for the saddle that limits its own easiest path, and on the same structures, with no atom moved, a second potential, PET-OMat, has 1.39 eV."]}, "run_times": {"this_property": ["The learned potential PET-MAD, relaxations and nudged elastic bands for a vacancy's hops, then single points of the smaller cell in PET-OMat (71 atoms, at least 9 paths, minima and saddles relaxed again with 287 atoms): 6.8 min on 16 vCPUs (Intel Xeon).", "The learned potential PET-MAD, finite-difference Hessian to precondition DFT's steps, 5 runs (71 atoms): 44 to 75 s each on 4 vCPUs (AMD EPYC), summing to 5.2 min.", "r²SCAN+rVV10 single point, 6 runs (71 atoms, 1 k-point, charged cell): 9 to 12 s each on 16 vCPUs (AMD EPYC), summing to 63 s.", "Together these used 2.4 vCPU-hours."]}}